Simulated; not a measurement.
{"formula": "Si3N4", "space_group": "Fd-3m", "property": "relaxed structure and ground state", "method": {"name": "BEEF-vdW", "program": "VASP 6.6.1", "in_general": "The crystal is relaxed with density functional theory in VASP, a plane-wave PAW code, using BEEF-vdW, a nonlocal van der Waals functional that was trained on molecules, solids and surfaces, with spin. DFT starts from a learned potential's guess (PET-MAD or PET-OMat) where that lies near the starting structure, and from the starting structure too where the guess goes far. A few collinear magnetic orders are tried wherever a moment survives, and the relaxation keeps the starting symmetry unless such an order lowers it. All this is at 0 K, for perfectly ordered crystals, without zero-point energy, spin–orbit coupling or a Hubbard U. VASP gives the energies, forces and stresses, and our own optimiser moves the atoms and the cell, with the stress corrected for the finite cutoff."}, "structure": {"origin_choice": 2, "cell": {"a": 7.775}, "sites": [["Si", "8a", 0.125, 0.125, 0.125], ["Si", "16d", 0.5, 0.5, 0.5], ["N", "32e", 0.2574, 0.2574, 0.2574]], "relaxed_in": "BEEF-vdW", "starting_structure": "a calculated one from the Open Quantum Materials Database", "before_relaxation": {"space_group": "Fd-3m", "origin_choice": 2, "cell": {"a": 7.747}, "sites": [["Si", "8a", 0.125, 0.125, 0.125], ["Si", "16d", 0.5, 0.5, 0.5], ["N", "32e", 0.2574, 0.2574, 0.2574]]}}, "values": {"volume_Å3_per_atom": 8.39, "density_g_per_cm3": 3.97, "formation_energy_eV_per_atom": -0.869, "band_gap_eV": 3.57, "least_direct_gap_eV": 3.61, "magnetic_order": "none"}, "notes_on_the_results": {"notes": ["Relaxed Si₃N₄: space group Fd-3m, 14 atoms in the primitive cell, 8.39 Å³ per atom, 3.97 g/cm³", "Neighbours: Si1 has 4 N at 1.78 Å [SiN₄ tetrahedron]. Si2 has 6 N at 1.89 Å [SiN₆ octahedron, angles 86 to 94°]. N has 4 Si (1 at 1.78 and 3 at 1.89 Å). The shortest Si–Si distance is 2.75 Å.", "Formation energy: −0.869 eV per atom, from Si (space group Fd-3m) and N₂ molecules.", "Magnetism: no moments survive from a start with parallel spins.", "Band gap (BEEF-vdW): 3.57 eV, indirect, from a point near k = (0.33, 0.33, 0) to Γ. The least direct gap is 3.61 eV, at Γ. Here k is in the reciprocal axes of the conventional cell."]}, "run_times": {"this_calculation": ["VASP, BEEF-vdW single point, 2 runs (14 atoms): 29 s (6×6×6 k-mesh) and 38 s (4×4×4 k-mesh, spin-polarised, light settings) on 16 vCPUs.", "The learned potential PET-OMat, finite-difference Hessian to precondition DFT's relaxation (14 atoms): 9 s on 4 vCPUs (AMD EPYC).", "VASP, BEEF-vdW relaxation (14 atoms, 4×4×4 k-mesh, 3 steps): 41 s on 16 vCPUs (AMD EPYC).", "VASP, BEEF-vdW single point with band energies (14 atoms, 5×5×5 k-mesh, bands at 44 k-points): 55 s on 16 vCPUs (AMD EPYC).", "Together these used 44 vCPU-minutes."]}}